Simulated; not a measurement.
{"formula": "SrCa4Pt2", "space_group": "P2_1/m", "property": "plasma frequency and Fermi velocity", "method": {"name": "r²SCAN", "program": "The DFT code and BoltzTraP2 26.3.1", "known_error": "In our tests on 28 metals, its plasma frequencies missed the measured ones by 13% in the median and were mostly too high, most of all in the magnets Fe and FeSn, at 1.7 and 2.6 times the measured."}, "notes": ["BoltzTraP2 interpolated the bands from 1018 irreducible k-points. The sums over the Fermi surface are at 300 K, without spin–orbit coupling. The plasma frequency is Drude's, unscreened. All electrons are taken to have one mean free path λ, which isn't calculated. Correlations that make electrons heavier are left out."], "values": {"plasma_frequency_eV": 2.11, "rms_fermi_velocity_1e5_m_per_s": 3.42, "resistivity_times_mean_free_path_1e-16_ohm_m2": 41.2, "lowest_plasma_frequency_eV": 2.01, "highest_plasma_frequency_eV": 2.27, "resistivity_times_mean_free_path_along_best_axis_1e-16_ohm_m2": 36.3, "resistivity_times_mean_free_path_along_worst_axis_1e-16_ohm_m2": 45.1}, "structure": {"cell": {"a": 7.923, "b": 6.613, "c": 8.83, "beta": 113.91}, "sites": [["Sr", "2e", 0.0069, 0.25, 0.3324], ["Ca", "2e", 0.3265, 0.25, 0.7746], ["Ca", "2e", 0.6319, 0.25, 0.4833], ["Ca", "4f", 0.2486, 0, 0.0743], ["Pt", "2e", 0.5915, 0.25, 0.1317], ["Pt", "2e", 0.9737, 0.25, 0.7953]], "relaxed_in": "r²SCAN", "starting_structure": "a calculated one from the Alexandria database"}, "ground_state": {"method": "r²SCAN", "program": "dft", "energy_above_hull_meV_per_atom": 64, "magnetic_order": "none"}, "notes_on_the_results": {"notes": ["The plasma frequency is 2.27 eV at 15° from a, 2.03 along b and 2.01 at 15° from the normal to the ab plane, with a root mean square of 2.11. On their own k-mesh, these sums have 0.44 states per eV and atom at the Fermi level.", "The resistivity times λ is 36.3 × 10⁻¹⁶ Ω m² at 14° from a, 43.2 at 14° from the normal to the ab plane and 45.1 along b, with a harmonic mean of 41.2."]}, "run_times": {"this_property": ["r²SCAN single point with band energies, 7 runs (14 atoms, 120 k-points): from 11 s (bands at 56 k-points) to 81 s (bands at 320 k-points) on 16 vCPUs, summing to 4.8 min.", "BoltzTraP2, band interpolation and Boltzmann transport, 4 runs (14 atoms, 7 bands): from 3 s (56 irreducible k-points) to 7 s (1,018 irreducible k-points) on 4 vCPUs (AMD EPYC), summing to 16 s.", "Together these used 78 vCPU-minutes."]}}